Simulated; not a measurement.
{"formula": "CuInSiS4", "space_group": "I-4", "property": "surface energy and band edges", "of": {"face": "(1 1 2)", "terminations": ["2 S, with S at 0.15 Å beneath it as cut", "S, with CuInSi at 2.11 Å beneath it as cut"]}, "method": {"name": "r²SCAN on a slab, with HSE06 for the band edges that are marked so", "program": "dft", "known_error": "In our tests on ten faces, ionisation energies were on average 0.4 eV off in HSE06 and 0.8 in r²SCAN, and up to 1.1 and 1.7 too low (MgO), and seven faces' affinities 0.3 and 0.4 eV off on average, and up to 0.9 and 1.2; the surface energy is untested."}, "notes": ["The band edges are the crystal's own, and leave out the face's states in the gap, which either side may hold.", "The cut parts a slightly buckled plane of atoms, and a face that ends in the whole plane can have very different values.", "The cut breaks 4.0 Cu–S (2.30 Å) and 4.0 In–S (2.49 Å) bonds per nm², for the two new faces together.", "The slab's two sides differ, so its energy and stress are their means, and any pair of numbers is in the order of the terminations.", "The slab is bare and stoichiometric. A learned potential (PET-OMat) chose its cut and starting positions, from which r²SCAN relaxed it, with its middle held. A reconstruction may have been missed.", "The remaining notes are on the crystal's structure and ground state.", "r²SCAN puts Cu's and Ag's filled d levels too high, so such a compound's gap is typically 0.6 to 1.1 eV too narrow, and can close."], "caution": "Some of these results are doubtful; see the notes after them.", "structure": {"cell": {"a": 5.597, "c": 9.74}, "sites": [["Cu", "2a", 0, 0, 0], ["In", "2b", 0, 0, 0.5], ["Si", "2c", 0, 0.5, 0.25], ["S", "8g", 0.2167, 0.2547, 0.1375]], "relaxed_in": "r²SCAN", "starting_structure": "a calculated one, made by putting other elements into a structure from the Materials Project or the Crystallography Open Database and relaxing it with the learned potential PET-OMat", "slab": {"atoms": 42, "thickness_A": 18.4, "surface_cell": {"a": 6.28, "b": 7.92, "gamma": 90.0}}}, "values": {"mean_surface_energy_J_per_m2": 0.53, "ionisation_energy_eV": [6.39, 6.02], "electron_affinity_eV": [4.55, 4.18], "ionisation_energy_hse06_eV": [7.11, 6.67], "electron_affinity_hse06_eV": [4.38, 3.95], "filled_surface_states_above_valence_top_eV": 0.31, "empty_surface_states_below_conduction_bottom_eV": 0.24, "mean_tensile_surface_stress_averaged_over_directions_N_per_m": 0.1, "outer_atoms_move_out_from_slab_middle_A": [{"S": 0.11}, {"S": -0.23}]}, "ground_state": {"method": "r²SCAN", "program": "dft", "energy_above_hull_meV_per_atom": 0, "magnetic_order": "none"}, "notes_on_the_results": {"notes": ["Relaxing moves S atoms by up to 1.4 Å, so the values are of a face that has rearranged, and may no longer end as it was cut."]}, "run_times": {"this_property": ["The learned potential PET-OMat, first guess at the structure, which DFT may not use (7 atoms): 11 s on 4 vCPUs (AMD EPYC).", "The learned potential PET-OMat, screening and relaxations of candidate slabs, 4 runs (at most 128 atoms): from 52 s (1 face) to 7.2 min (13 faces) on 16 vCPUs (AMD EPYC), summing to 11 min.", "r²SCAN single point, 14 runs: from 12 s (28 atoms, 16 k-points, cell with vacuum) to 5.4 min (84 atoms, 42 k-points, cell with vacuum) on 16 vCPUs (AMD EPYC), summing to 13 min.", "r²SCAN single point, 8 runs: from 8 s (7 atoms, 108 k-points) to 28 s (28 atoms, 4 k-points, cell with vacuum) on 4 vCPUs (AMD EPYC), summing to 2.4 min.", "r²SCAN relaxation in a fixed cell, 6 runs (cell with vacuum): from 21 s (28 atoms, 6 k-points, 6 steps) to 42 s (42 atoms, 9 k-points, 8 steps) on 16 vCPUs (AMD EPYC), summing to 2.9 min.", "r²SCAN single point with band energies, 3 runs (42 atoms, cell with vacuum): from 37 s (12 k-points, bands at 18 k-points) to 50 s (12 k-points, bands at 20 k-points) on 16 vCPUs (AMD EPYC), summing to 2.1 min.", "r²SCAN single point with band energies (7 atoms, 4×4×4 k-mesh, bands at 1 k-point): 8 s on 4 vCPUs (AMD EPYC).", "HSE06 single point with band energies (7 atoms, 4×4×4 k-mesh, bands at 1 k-point): 17 s on 16 vCPUs (AMD EPYC).", "HSE06 single point, 3 runs (28 atoms, cell with vacuum): from 27 s (4 k-points) to 63 s (6 k-points) on 16 vCPUs (AMD EPYC), summing to 2.0 min.", "Together these used 8.3 vCPU-hours.", "These runs were for 5 cuts of its faces together."]}}